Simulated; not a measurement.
{"formula": "Fe3Si", "space_group": "Fm-3m", "property": "relaxed structure and ground state", "method": {"name": "r²SCANh", "program": "dft", "in_general": "The crystal is relaxed with density functional theory in a plane-wave PAW code, using r²SCANh, a hybrid of r²SCAN with a tenth of exact exchange, with spin. DFT starts from a learned potential's guess (PET-MAD or PET-OMat) where that lies near the starting structure, and from the starting structure too where the guess goes far. A few collinear magnetic orders are tried wherever a moment survives, and the relaxation keeps the starting symmetry unless such an order lowers it. All this is at 0 K, for perfectly ordered crystals, without zero-point energy, spin–orbit coupling, a Hubbard U or long-range dispersion forces. Here r²SCAN relaxes each crystal first and searches its magnetic orders. r²SCANh then relaxes it again on a coarser k-mesh, and its energy is corrected to the usual mesh by the change that r²SCAN shows between the two. That leaves an error of about 2 meV per atom in an insulator, and up to 20 in a metal. Where both functionals give a crystal no moments and a gap of over 0.15 eV, and r²SCAN shows that the coarser mesh displaces its structure, that is corrected in the same way.", "caveats": ["In a magnetic alloy or element, r²SCANh has several states of the d orbitals, and one of lower symmetry may lie below this one. In our tests in HSE06 one did in four of eight such metals, by 0.04 to 0.21 eV per atom. Opposed spins can themselves lower the symmetry and reach such a state, so the difference between the two orders may be off by as much."]}, "notes": ["In a magnetic alloy or element, r²SCANh has several states of the d orbitals, and one of lower symmetry may lie below this one. In our tests in HSE06 one did in four of eight such metals, by 0.04 to 0.21 eV per atom. Opposed spins can themselves lower the symmetry and reach such a state, so the difference between the two orders may be off by as much.", "r²SCANh began from r²SCAN's result, and ran on a coarser k-mesh. Its energy is corrected to the usual mesh by the change that r²SCAN shows between the two, which in a metal leaves it uncertain by 5 to 20 meV per atom."], "values": {"volume_Å3_per_atom": 11.28, "density_g_per_cm3": 7.2, "formation_energy_eV_per_atom": -0.112, "band_gap_eV": 0.0, "magnetic_order": "ferromagnetic", "net_spin_moment_μB_per_formula_unit": 7.15, "largest_atomic_spin_moment_μB": 2.77}, "structure": {"cell": {"a": 5.65}, "sites": [["Fe", "4a", 0, 0, 0], ["Fe", "8c", 0.25, 0.25, 0.25], ["Si", "4b", 0.5, 0.5, 0.5]], "relaxed_in": "r²SCANh", "starting_structure": "a measured one from the Crystallography Open Database", "before_relaxation": {"space_group": "Fm-3m", "cell": {"a": 5.662}, "sites": [["Fe", "4a", 0, 0, 0], ["Fe", "8c", 0.25, 0.25, 0.25], ["Si", "4b", 0.5, 0.5, 0.5]]}}, "measured": ["Measured at an unlisted temperature: a = 5.662 Å (Buschow et al., Journal of Magnetism and Magnetic Materials, 1983; COD 9015475). The relaxed volume is 0.6% smaller."], "notes_on_the_results": {"notes": ["Relaxed Fe₃Si: space group Fm-3m, 4 atoms in the primitive cell, 11.28 Å³ per atom, 7.20 g/cm³", "Neighbours: Fe1 has 8 Fe at 2.45 Å and 6 Si at 2.83 Å. Fe2 has 4 Si at 2.45 Å and 10 Fe (4 at 2.45 and 6 at 2.83 Å). Si has 14 Fe (8 at 2.45 and 6 at 2.83 Å). The shortest Si–Si distance is 4.00 Å.", "Formation energy: −0.112 eV per atom, from ferromagnetic bcc Fe (space group Im-3m) and Si (space group Fd-3m).", "Magnetism: ferromagnetic, with a net moment of 7.15 μB per formula unit (μ₀M = 1.849 T). The moments within atomic spheres, whose radii are about 0.4 of each atom's shortest bond and so grow with it, are Fe1 2.77, Fe2 2.48, Si −0.13 μB. r²SCAN searched the magnetic orders from 14 collinear starts, and its best with opposed spins was then relaxed in r²SCANh too. In r²SCANh that lies 37 meV per Fe above parallel spins, give or take 27 on these k-meshes. In r²SCAN itself, the best order with opposed spins lies 80 meV per Fe above parallel spins.", "r²SCAN had relaxed the crystal to 11.10 Å³ per atom.", "Band gap (r²SCANh): none, so it is a metal."]}, "run_times": {"this_calculation": ["r²SCAN single point, 21 runs: from 2 s (4 atoms, 9×9×9 k-mesh, light settings) to 42 s (16 atoms, 490 k-points, spin-polarised) on 4 vCPUs, summing to 3.4 min.", "r²SCAN single point (8 atoms, 1,323 k-points, spin-polarised): 6 s on 16 vCPUs (AMD EPYC).", "r²SCAN relaxation, 4 runs (spin-polarised): from 10 s (8 atoms, 500 k-points, 6 steps) to 76 s (8 atoms, 400 k-points, 7 steps) on 4 vCPUs, summing to 2.1 min.", "r²SCAN relaxation (16 atoms, 210 k-points, spin-polarised, 9 steps): 27 s on 16 vCPUs (AMD EPYC).", "r²SCAN single point (4 atoms, 9×9×9 k-mesh, spin-polarised, light settings): 39 s on 4 vCPUs (Intel Xeon 6975P-C).", "r²SCANh single point, 4 runs (spin-polarised): from 47 s (4 atoms, 8×8×8 k-mesh) to 2.5 min (8 atoms, 256 k-points) on 16 vCPUs (AMD EPYC), summing to 6.5 min.", "r²SCANh relaxation, 2 runs (spin-polarised, 5 steps): 1.9 min (4 atoms, 8×8×8 k-mesh) and 8.9 min (8 atoms, 256 k-points) on 16 vCPUs (AMD EPYC).", "Together these used 5.2 vCPU-hours."]}}